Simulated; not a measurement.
{"formula": "Cs4RuO5", "space_group": "C2", "property": "Bader charges", "method": {"name": "r²SCAN, with Bader's analysis of the density", "program": "our DFT code", "known_error": "In our tests on over 100 crystals, our DFT code's and VASP's mean charges of an element differed by 0.01 e in the median, and by about 0.3 e at most, in perchlorates, where our DFT code's match a calculation with all the electrons."}, "notes": ["Sites are numbered by element in the order of the structure's list, and are given only where an element's atoms differ by 0.05 e or more.", "A Bader charge is not an oxidation state: in a salt it's usually smaller, and in an alloy it also counts how the atoms share the space.", "Our own script averages the atoms' charges, and gives any maximum of the density on a bond between two like atoms of a non-metal or metalloid to those atoms.", "The remaining notes are on the crystal's structure and ground state.", "r²SCAN can choose the wrong magnetic order, or give one to a crystal that really has none."], "caution": "The crystal's structure or ground state is in some doubt; see the notes after the results.", "structure": {"cell": {"a": 11.812, "b": 6.277, "c": 8.133, "beta": 128.84}, "sites": [["Cs", "4c", 0.1167, 0, 0.8317], ["Cs", "4c", 0.194, 0.5409, 0.5924], ["Ru", "2a", 0, 0.5037, 0], ["O", "2a", 0, 0.2175, 0], ["O", "4c", 0.0701, 0.5021, 0.836], ["O", "4c", 0.1624, 0.6445, 0.212]], "relaxed_in": "r²SCAN", "starting_structure": "a calculated one from the Alexandria database"}, "values": {"mean_charges_e": {"Cs": 0.83, "Ru": 2.12, "O": -1.09}, "charges_of_unlike_sites_e": {"O1": -1.02, "O2": -1.17, "O3": -1.05}, "mean_basin_volumes_Å3": {"Cs": 35.1, "Ru": 11.2, "O": 16.6}}, "ground_state": {"method": "r²SCAN", "program": "our DFT code", "energy_above_hull_meV_per_atom": 0, "magnetic_order": "antiferromagnetic"}, "notes_on_the_results": {"notes": ["The remaining notes are on the crystal's structure and ground state.", "The crystal's relaxation began in space group I4 with 10 atoms in the primitive cell, and didn't keep that symmetry.", "Learned potentials relaxed some other structures of this formula and put them higher, and DFT didn't calculate them, so one may still be lower.", "Without a U, the gap in r²SCAN of a compound with moments on an open d shell can be several times too narrow.", "The ground state leaves out spin–orbit coupling, which is strong on Ru, and can change or remove the moments, and with them the order and any gap."]}, "run_times": {"this_property": ["Our DFT code, r²SCAN single point with Bader charges (20 atoms, 80 k-points, spin-polarised): 36 s on 16 vCPUs (AMD EPYC)."]}}